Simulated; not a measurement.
{"material": "amorphous SiO₂/largely crystalline HfO₂ with an oxide layer of 75% Ge and 25% Ca", "family": "dipole layers between amorphous silica and largely crystalline hafnia", "design": {"dopant": "Ge", "codopant": "Ca", "share": 25}, "added_cations_1e14_per_cm2": {"Ca": 1.81, "Ge": 5.44}, "method": "Learned potentials made this structure. NEP89 quenched the two films, and PET-MAD relaxed them, and then, with every mass set to 25 u, melted the middle of the stack at 5000 K, held it at 3200 K for 4.5 ps, cooled it to 1400 K in 9 ps and then to 100 K, and relaxed it. r²SCAN at 500 eV (PAW, Γ point, dipole correction) then relaxed it for up to 12 steps, towards 0.12 eV/Å. Atoms tagged 0 stayed where the potentials put them, and those tagged 2 moved as one body. The undoped stacks' and crystalline oxides' values were calculated beforehand in the DFT code, with the same PAW files. A threshold shift is the vacuum step of a blank, which is the same stack with a layer of HfO₂, less this stack's.", "check_against_measurements": "This method missed its check: for six elements, differences between mean shifts were 0.32 V off, where 0.25 was allowed and predicting no change gives 0.44. That supports a large change's direction, and not its size. The other quantities are unchecked. No measured shift was compared for Ca. No measured shift was compared for Ge.", "limits": "There is no silicon channel, gate metal or fixed charge, and the layer was put at the interface by hand. The potentials have no explicit long-range electrostatics. PET-MAD's energies favour large dipoles more than r²SCAN's do, so it probably exaggerates differences between layers. The slab's free faces can set its gap. The melt's height is fixed by an assumed volume for each oxide, which the added thickness mostly repeats.", "note": "This is one small glass. Its step scatters from glass to glass by 0.6 to 1.2 V, depending on the layer, so only the mean of many is a prediction. A state's shares are as the DFT code divides it among the atoms, and another division would give other shares.", "zero_of_the_shifts": "The blank only adds HfO₂ to HfO₂, which should shift nothing, yet its vacuum step lies 0.26 ± 0.05 V from that of the stack with no layer, for an unknown cause. So the zero of these shifts is unsure by about that much, and those from the blank were mostly more negative than the measured ones. This layer's mean shift is negative from the blank and positive from the stack with no layer, so the calculation doesn't show which way it moves a threshold.", "threshold_shift_of_all_cells_V": {"mean": -0.26, "standard_error": 0.087, "cells": 128, "mean_from_the_stack_with_no_layer": 0.005}, "r2SCAN": {"vacuum_step_hafnia_less_silica_eV": -1.901, "slab_gap_eV": 3.761, "highest_filled_state_shares": {"O": 0.93, "Si": 0.03, "Hf": 0.0, "Ca": 0.03, "Ge": 0.01}, "lowest_empty_state_shares": {"O": 0.5, "Si": 0.01, "Hf": 0.35, "Ca": 0.01, "Ge": 0.14}, "threshold_shift_V": 0.506, "largest_force_left_eV_per_angstrom": 0.114, "dopants": {"Ca": {"effective_coordination_number": 4.99, "oxygen_bond_angstrom": 2.338, "share_of_its_oxygens_on_Si": 0.09, "share_of_its_oxygens_on_Hf": 0.91}, "Ge": {"effective_coordination_number": 3.96, "oxygen_bond_angstrom": 1.751, "share_of_its_oxygens_on_Si": 0.26, "share_of_its_oxygens_on_Hf": 0.53}}, "Si_O_Si_bridges": 45, "oxygens_on_one_Si": 6, "O_O_bonds": 0}, "structure_from_the_learned_potentials": {"cell_angstrom": [10.5, 10.5, 29.0], "elements": "O O Si O Si O O O O O Si Si O O O O O O O Si O O Si O O O O O Si O O O O Si O Si O Si O O Si O O O Si O O O Si O Si Si Si Si Si O O O O O O O O O Si Si Si Si O Si O Si O O O Hf O O O O O O O Hf Hf O O O O O Hf Hf O O O O O O Hf Hf O O Hf O Hf O O Hf Hf O Hf Hf O O Hf O Hf O O Hf O O O O O O Hf O Hf O O Hf O O O Hf O Hf Hf O O Hf Hf O O O O O O Ca O O Ge O Ge Ca Ge O O Ge Ge Ge O O O O", "tags": "1110110010000111110001001100101010111010100110110100000000110000011111112122121211122221112122111121111112211221122212222121222211221112112221121111111111111111111111", "positions_angstrom": [[2.158, 3.368, 12.311], [10.23, 4.642, 9.482], [2.472, 0.313, 9.429], [2.556, 7.418, 8.682], [3.252, 2.634, 11.346], [7.099, 6.993, 13.93], [2.048, 0.667, 7.855], [3.734, 3.728, 5.921], [1.437, 9.616, 9.804], [0.396, 8.59, 7.637], [4.088, 7.032, 8.331], [5.14, 9.681, 6.802], [4.251, 5.845, 7.244], [4.106, 3.747, 10.515], [2.136, 8.241, 13.794], [8.199, 4.086, 12.31], [0.26, 7.264, 9.917], [0.402, 5.372, 11.835], [7.866, 5.01, 7.532], [4.957, 4.532, 6.606], [5.914, 10.472, 8.004], [8.157, 0.006, 9.403], [1.022, 4.642, 8.495], [4.654, 8.32, 7.542], [6.375, 1.738, 10.391], [6.114, 8.762, 9.961], [7.579, 8.41, 7.833], [7.849, 2.363, 8.272], [8.516, 2.514, 12.429], [9.134, 9.117, 5.76], [4.412, 1.93, 12.228], [1.551, 3.405, 7.583], [7.086, 4.311, 9.893], [1.189, 8.236, 8.985], [5.759, 10.277, 11.934], [10.112, 5.917, 10.537], [3.995, 8.456, 11.808], [7.139, 3.821, 8.352], [3.008, 5.766, 11.786], [9.204, 5.132, 5.389], [1.797, 4.947, 12.517], [6.347, 9.361, 5.727], [3.873, 10.435, 6.129], [2.267, 5.042, 9.412], [4.914, 9.398, 10.874], [7.524, 7.031, 5.646], [6.039, 5.493, 12.008], [2.397, 1.653, 10.353], [2.306, 0.413, 6.271], [3.938, 10.198, 9.821], [7.704, 5.474, 5.984], [7.001, 9.549, 8.827], [0.225, 5.644, 5.777], [2.143, 3.384, 6.041], [7.676, 8.526, 6.207], [5.615, 3.677, 7.822], [6.231, 4.824, 5.577], [2.024, 1.841, 5.538], [4.602, 6.333, 9.708], [8.902, 1.99, 10.92], [0.423, 7.21, 5.321], [0.58, 5.734, 7.371], [1.295, 9.807, 5.605], [1.266, 4.502, 5.212], [0.193, 8.676, 6.046], [3.565, 5.258, 10.356], [7.432, 5.062, 11.269], [7.861, 1.566, 9.733], [8.552, 6.202, 10.925], [5.898, 1.363, 11.915], [7.108, 1.814, 12.907], [3.737, 8.409, 13.443], [9.22, 6.911, 21.953], [1.889, 2.71, 18.683], [7.47, 9.664, 23.727], [5.723, 8.375, 23.347], [3.861, 0.391, 20.188], [2.225, 4.391, 21.763], [2.296, 8.089, 17.975], [3.974, 1.981, 23.786], [8.663, 7.912, 15.807], [5.19, 7.899, 17.247], [5.329, 0.432, 18.093], [9.227, 3.132, 23.351], [0.472, 0.547, 22.253], [5.728, 4.383, 21.766], [0.476, 1.981, 23.78], [9.722, 5.023, 17.876], [0.449, 0.207, 19.944], [9.708, 10.224, 17.687], [9.221, 8.376, 23.345], [9.268, 9.263, 19.619], [3.968, 9.665, 23.721], [7.472, 7.223, 23.774], [7.271, 3.322, 19.041], [0.711, 7.04, 16.139], [3.998, 5.701, 20.105], [7.301, 9.748, 16.807], [7.472, 5.792, 22.247], [8.49, 4.312, 16.44], [9.43, 10.456, 14.765], [5.03, 5.072, 17.784], [5.699, 9.706, 19.688], [9.714, 2.463, 19.077], [2.207, 9.423, 19.607], [3.969, 7.225, 23.773], [3.972, 4.42, 23.719], [2.351, 4.354, 19.674], [0.498, 1.407, 17.975], [0.468, 9.666, 23.718], [3.971, 5.794, 22.247], [7.216, 7.67, 17.431], [7.482, 5.558, 20.162], [7.476, 1.979, 23.788], [3.973, 0.547, 22.259], [0.474, 4.422, 23.714], [3.871, 6.891, 18.357], [5.726, 9.634, 21.768], [2.223, 6.913, 21.949], [5.727, 3.129, 23.354], [2.225, 1.661, 21.965], [2.356, 0.249, 18.012], [5.722, 6.907, 21.957], [0.549, 8.164, 19.792], [2.22, 9.637, 21.763], [9.225, 4.386, 21.764], [2.225, 3.133, 23.349], [5.725, 1.658, 21.972], [3.762, 1.7, 18.475], [6.822, 3.138, 16.385], [9.223, 1.662, 21.967], [7.474, 0.544, 22.26], [0.487, 5.307, 20.074], [7.546, 0.227, 20.057], [7.292, 5.817, 16.837], [2.221, 8.377, 23.342], [1.069, 1.396, 15.932], [5.812, 4.467, 19.646], [0.471, 5.796, 22.241], [7.477, 4.42, 23.722], [9.216, 9.636, 21.767], [9.102, 4.229, 19.649], [0.534, 6.786, 18.122], [0.473, 7.226, 23.769], [9.732, 2.317, 13.492], [9.1, 5.128, 14.795], [7.087, 8.311, 19.356], [4.364, 6.988, 13.972], [4.196, 3.171, 19.759], [7.497, 1.407, 17.902], [9.179, 7.705, 18.277], [9.288, 2.321, 16.436], [8.74, 6.783, 14.41], [4.08, 8.377, 19.743], [1.105, 7.015, 14.45], [4.104, 9.751, 16.353], [8.907, 9.623, 16.168], [4.272, 9.63, 14.28], [4.156, 2.69, 16.762], [10.114, 1.578, 15.026], [5.696, 5.959, 13.678], [5.281, 3.958, 16.356], [2.267, 5.561, 18.112], [1.7, 5.399, 14.063], [5.291, 4.609, 14.719], [10.104, 7.41, 13.562]]}, "structure_after_r2SCAN": {"cell_angstrom": [10.5, 10.5, 29.0], "elements": "O O Si O Si O O O O O Si Si O O O O O O O Si O O Si O O O O O Si O O O O Si O Si O Si O O Si O O O Si O O O Si O Si Si Si Si Si O O O O O O O O O Si Si Si Si O Si O Si O O O Hf O O O O O O O Hf Hf O O O O O Hf Hf O O O O O O Hf Hf O O Hf O Hf O O Hf Hf O Hf Hf O O Hf O Hf O O Hf O O O O O O Hf O Hf O O Hf O O O Hf O Hf Hf O O Hf Hf O O O O O O Ca O O Ge O Ge Ca Ge O O Ge Ge Ge O O O O", "tags": "1110110010000111110001001100101010111010100110110100000000110000011111112122121211122221112122111121111112211221122212222121222211221112112221121111111111111111111111", "positions_angstrom": [[2.224, 3.367, 12.346], [10.234, 4.632, 9.485], [2.478, 0.314, 9.429], [2.556, 7.418, 8.682], [3.299, 2.626, 11.358], [7.157, 7.092, 13.804], [2.048, 0.667, 7.855], [3.734, 3.728, 5.921], [1.446, 9.615, 9.806], [0.396, 8.59, 7.637], [4.088, 7.032, 8.331], [5.14, 9.681, 6.802], [4.251, 5.845, 7.244], [4.119, 3.738, 10.496], [2.199, 8.314, 13.779], [8.165, 4.075, 12.295], [0.277, 7.258, 9.924], [0.443, 5.343, 11.825], [7.866, 5.01, 7.532], [4.957, 4.532, 6.606], [5.914, 10.472, 8.004], [8.164, -0.001, 9.401], [1.022, 4.642, 8.495], [4.654, 8.32, 7.542], [6.418, 1.745, 10.396], [6.123, 8.749, 9.946], [7.579, 8.41, 7.833], [7.849, 2.363, 8.272], [8.567, 2.523, 12.383], [9.134, 9.117, 5.76], [4.482, 1.948, 12.238], [1.551, 3.405, 7.583], [7.096, 4.323, 9.88], [1.189, 8.236, 8.985], [5.78, 10.272, 11.894], [10.142, 5.906, 10.54], [4.001, 8.463, 11.765], [7.139, 3.821, 8.352], [3.046, 5.762, 11.78], [9.204, 5.132, 5.389], [1.842, 4.944, 12.517], [6.347, 9.361, 5.727], [3.873, 10.435, 6.129], [2.266, 5.04, 9.416], [4.922, 9.401, 10.838], [7.524, 7.031, 5.646], [6.056, 5.541, 11.947], [2.431, 1.637, 10.383], [2.306, 0.413, 6.271], [3.952, 10.2, 9.788], [7.704, 5.474, 5.984], [7.001, 9.549, 8.827], [0.225, 5.644, 5.777], [2.143, 3.384, 6.041], [7.676, 8.526, 6.207], [5.615, 3.677, 7.822], [6.231, 4.824, 5.577], [2.024, 1.841, 5.538], [4.61, 6.327, 9.698], [8.954, 2.011, 10.875], [0.423, 7.21, 5.321], [0.58, 5.734, 7.371], [1.295, 9.807, 5.605], [1.266, 4.502, 5.212], [0.193, 8.676, 6.046], [3.58, 5.248, 10.342], [7.449, 5.073, 11.243], [7.891, 1.564, 9.717], [8.588, 6.198, 10.94], [5.956, 1.353, 11.914], [7.204, 1.753, 12.891], [3.787, 8.462, 13.396], [9.334, 7.062, 21.852], [1.997, 2.868, 18.6], [7.584, 9.814, 23.626], [5.837, 8.526, 23.246], [3.969, 0.543, 20.095], [2.338, 4.542, 21.663], [2.364, 8.242, 17.882], [4.088, 2.132, 23.685], [8.718, 8.059, 15.652], [5.262, 8.049, 17.097], [5.451, 0.598, 18.014], [9.34, 3.283, 23.25], [0.586, 0.698, 22.152], [5.842, 4.534, 21.666], [0.59, 2.132, 23.679], [9.809, 5.182, 17.791], [0.558, 0.367, 19.841], [9.821, 10.388, 17.582], [9.335, 8.526, 23.245], [9.373, 9.426, 19.507], [4.081, 9.816, 23.62], [7.585, 7.374, 23.673], [7.363, 3.464, 18.962], [0.752, 7.142, 16.059], [4.106, 5.872, 19.997], [7.416, 9.904, 16.698], [7.586, 5.943, 22.146], [8.614, 4.464, 16.328], [9.592, 10.586, 14.687], [5.134, 5.218, 17.678], [5.806, 9.858, 19.589], [9.8, 2.614, 18.965], [2.301, 9.573, 19.502], [4.083, 7.376, 23.672], [4.086, 4.571, 23.618], [2.465, 4.515, 19.571], [0.61, 1.577, 17.87], [0.581, 9.817, 23.617], [4.084, 5.945, 22.146], [7.287, 7.825, 17.291], [7.591, 5.715, 20.06], [7.59, 2.13, 23.687], [4.086, 0.698, 22.158], [0.588, 4.573, 23.614], [3.955, 7.056, 18.234], [5.84, 9.784, 21.668], [2.336, 7.064, 21.848], [5.84, 3.28, 23.253], [2.339, 1.812, 21.864], [2.469, 0.404, 17.921], [5.836, 7.058, 21.856], [0.632, 8.323, 19.706], [2.333, 9.788, 21.662], [9.338, 4.537, 21.663], [2.339, 3.284, 23.248], [5.839, 1.809, 21.871], [3.871, 1.853, 18.404], [6.952, 3.282, 16.305], [9.336, 1.812, 21.866], [7.587, 0.695, 22.159], [0.592, 5.462, 19.977], [7.659, 0.355, 19.954], [7.405, 5.962, 16.723], [2.335, 8.528, 23.242], [1.234, 1.546, 15.834], [5.921, 4.632, 19.541], [0.585, 5.947, 22.141], [7.59, 4.57, 23.621], [9.33, 9.787, 21.666], [9.201, 4.375, 19.558], [0.606, 6.93, 18.039], [0.586, 7.377, 23.668], [9.829, 2.416, 13.406], [9.178, 5.264, 14.67], [7.14, 8.434, 19.219], [4.424, 7.056, 13.941], [4.306, 3.336, 19.668], [7.615, 1.56, 17.796], [9.267, 7.897, 18.143], [9.451, 2.476, 16.339], [8.802, 6.913, 14.273], [4.177, 8.54, 19.616], [1.155, 7.079, 14.377], [4.199, 9.955, 16.233], [9.027, 9.753, 16.067], [4.337, 9.71, 14.178], [4.279, 2.813, 16.689], [10.272, 1.709, 14.935], [5.756, 6.045, 13.598], [5.398, 4.079, 16.273], [2.361, 5.713, 18.014], [1.741, 5.446, 14.052], [5.368, 4.691, 14.635], [10.191, 7.506, 13.44]]}, "run_times": ["melt and quench of 2 cells with the learned potential PET-MAD, 64 runs (166 atoms): 2,285 to 4,811 s each on 4 vCPUs (AMD EPYC, Intel Xeon).", "r²SCAN relaxation, 128 runs (166 atoms): 95 to 694 s each on 16 vCPUs (AMD EPYC, Intel Xeon).", "HSE06 single point, 4 runs (166 atoms): 393 to 558 s each on 16 vCPUs (AMD EPYC)."]}